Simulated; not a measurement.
{"formula": "In3GaSb4", "space_group": "P-43m", "property": "vacancy", "of": {"defect": "Sb vacancy", "charge": 0}, "method": {"name": "r²SCAN+rVV10 supercell, relaxed in a fixed cell", "program": "dft", "known_error": "In 25 pure metals the vacancy's energy was 0.3 eV from the measured one on average and up to 1.1 eV off, and five vacancies other than O's in compounds with a gap were 0.2 to 1.1 eV too low; no alloy or metallic compound was checked, and of magnetic compounds only two oxides, whose O vacancies were 0.3 and 0.9 eV too high."}, "notes": ["It is in a supercell of 64 atoms that repeats every 12.8 Å.", "In the compound the chemical potential of Sb is at most its element's, and wherever it is lower, the vacancy costs less by as much.", "This functional tends to spread electrons that may really be localised, with a distortion and a deep level, and no starting structure was made to localise one.", "Only the neutral defect was calculated, though in a crystal with a gap a charged one may cost less.", "The values leave out spin–orbit coupling.", "The remaining notes are on the crystal's structure and ground state.", "With spin–orbit coupling a gap in r²SCAN+rVV10 is usually too narrow, so it needn't be nearer the real one than the gap without."], "caution": "Some of these results are doubtful; see the notes after them.", "values": {"formation_energy_with_its_atom_put_in_its_element_eV": 2.6, "the_same_with_no_atom_moved_eV": 3.13, "element_as": "rhombohedral Sb (space group R-3m)", "change_of_net_moment_muB": null}, "structure": {"cell": {"a": 6.418}, "sites": [["In", "3c", 0, 0.5, 0.5], ["Ga", "1a", 0, 0, 0], ["Sb", "4e", 0.2409, 0.2409, 0.2409]], "relaxed_in": "r²SCAN+rVV10", "starting_structure": "an ordered model of a disordered alloy, made by putting other elements into a structure from the Materials Project or the Crystallography Open Database and relaxing it with the learned potential PET-OMat"}, "ground_state": {"method": "r²SCAN+rVV10", "program": "dft", "energy_above_hull_meV_per_atom": 12, "magnetic_order": "none"}, "notes_on_the_results": {"notes": ["In the unrelaxed cell, electrons or holes crowd the bands, for which our own rough estimate has taken 0.20 eV off. Without such corrections, relaxing gains 0.71 eV.", "Relaxing moves the nearest atoms: 1 Ga by 0.47 Å outwards; 3 In by 0.61 Å inwards on average. The distances that shorten by 0.4 Å or more, to under 3.6 Å, are 3 In–In from 4.54 to 3.41 Å.", "It has a moment of 0.73 μB. This cell's electrons don't divide between the spins in whole numbers, as a lone defect's would, so its moment is unsure. The crystal's gap in r²SCAN+rVV10 is 0.11 eV, and the vacancy leaves 1.0 electrons in the conduction band or near it. Electrons or holes crowd the band of so small a cell, and an estimate of that, 0.05 eV, has been taken off the energy. Even so, the vacancy's energy can lie 0.5 eV from a lone one's.", "The final run's finer k-points raised the vacancy's energy by 0.29 eV, which is included. A learned potential (PET-OMat) gave DFT its first guess. It also pushed the atoms around this vacancy to look for other minima, and found two low ones. None of those led DFT to a clearly lower form. From the undistorted crystal, DFT reached the same energy.", "The remaining notes are on the crystal's structure and ground state.", "Another structure of this formula, one from Alexandria in space group I-42m, lies 7 meV per atom below the crystal.", "In r²SCAN+rVV10, a gap as narrow as this crystal's is often half the real one, or less."]}, "run_times": {"this_property": ["The learned potential PET-OMat, relaxations of a supercell with a vacancy (63 atoms, 1 defect position): 43 s on 16 vCPUs (AMD EPYC).", "r²SCAN+rVV10 relaxation in a fixed cell, 8 runs (4 k-points): from 24 s (63 atoms, 4 steps) to 92 s (63 atoms, 11 steps) on 16 vCPUs (AMD EPYC), summing to 6.0 min.", "r²SCAN+rVV10 single point, 11 runs (63 atoms): from 14 s (4 k-points) to 2.1 min (3×3×3 k-mesh, spin-polarised) on 16 vCPUs (AMD EPYC), summing to 8.3 min.", "r²SCAN+rVV10 single point, 2 runs (8 atoms): 6 s (32 k-points) and 12 s (6×6×6 k-mesh) on 4 vCPUs (AMD EPYC).", "Together these used 4.0 vCPU-hours.", "Its runs, timed or not, include those on the perfect crystal, but not any shared ones behind its element's energy."]}}